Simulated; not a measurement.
{"material": "amorphous SiO₂/largely crystalline HfO₂ with an oxide layer of 50% Mg and 50% V, at 3.6×10¹⁴ cations/cm²", "family": "thinner and thicker dipole layers between amorphous silica and largely crystalline hafnia", "design": {"dopant": "V", "codopant": "Mg", "share": 50, "cations": 4}, "added_cations_1e14_per_cm2": {"Mg": 1.81, "V": 1.81}, "method": "Learned potentials made this structure. NEP89 quenched the two films, and PET-MAD relaxed them, and then, with every mass set to 25 u, melted the middle of the stack at 5000 K, held it at 3200 K for 4.5 ps, cooled it to 1400 K in 9 ps and then to 100 K, and relaxed it. r²SCAN at 500 eV (PAW, Γ point, dipole correction) then relaxed it for up to 12 steps, towards 0.12 eV/Å. Atoms tagged 0 stayed where the potentials put them, and those tagged 2 moved as one body. The undoped stacks' and crystalline oxides' values were calculated beforehand in the DFT code, with the same PAW files. A threshold shift is the vacuum step of a blank, which is the same stack with a layer of HfO₂, less this stack's. The blank's layer has as many cations as this one. What HSE06 adds to the blank is taken from a blank with eight. No cell was tested for whether bonds still join the silica to the hafnia.", "check_against_measurements": "At this dose the method failed its check. With La, Al and Y, mean shifts from the blank were 0.165 V off, where predicting no shift gives 0.166, though the three came out in the measured order. From the stack with no layer, which wasn't the check's zero, they were 0.05 V off. The measured values were interpolated or scaled from other doses, and the other elements and quantities are unchecked at this one. Measured with Mg alone, in other stacks: −0.2 V (Ritzenthaler et al., ICICDT 2015) and −0.5 V (Sato et al., VLSI Symposium 2008), both at unknown doses. No measured shift was compared for V.", "limits": "There is no silicon channel, gate metal or fixed charge, and the layer was put at the interface by hand. The potentials have no explicit long-range electrostatics. PET-MAD's energies favour large dipoles more than r²SCAN's do, so it probably exaggerates differences between layers. The slab's free faces can set its gap. The melt's height is fixed by an assumed volume for each oxide, which the added thickness mostly repeats.", "note": "This is one small glass. Its step scatters from glass to glass by 0.6 to 1.2 V, depending on the layer, so only the mean of many is a prediction. A state's shares are as the DFT code divides it among the atoms, and another division would give other shares.", "zero_of_the_shifts": "The blank only adds HfO₂ to HfO₂, which should shift nothing, yet its vacuum step lies 0.21 ± 0.05 V from that of the stack with no layer, for an unknown cause. So the zero of these shifts is unsure by about that much, and those from the blank were mostly more negative than the measured ones. This layer's mean shift is negative from the blank and positive from the stack with no layer, so the calculation doesn't show which way it moves a threshold.", "threshold_shift_of_all_cells_V": {"mean": -0.188, "standard_error": 0.069, "cells": 125, "mean_from_the_stack_with_no_layer": 0.022}, "r2SCAN": {"vacuum_step_hafnia_less_silica_eV": -1.347, "slab_gap_eV": 2.483, "highest_filled_state_shares": {"O": 0.93, "Si": 0.0, "Hf": 0.07, "Mg": 0.0, "V": 0.0}, "lowest_empty_state_shares": {"O": 0.28, "Si": 0.0, "Hf": 0.05, "Mg": 0.0, "V": 0.67}, "threshold_shift_V": 0.119, "largest_force_left_eV_per_angstrom": 0.071, "dopants": {"Mg": {"effective_coordination_number": 4.35, "oxygen_bond_angstrom": 2.064, "share_of_its_oxygens_on_Si": 0.3, "share_of_its_oxygens_on_Hf": 1.0}, "V": {"effective_coordination_number": 3.95, "oxygen_bond_angstrom": 1.709, "share_of_its_oxygens_on_Si": 0.0, "share_of_its_oxygens_on_Hf": 1.0}}, "Si_O_Si_bridges": 44, "oxygens_on_one_Si": 8, "O_O_bonds": 0}, "structure_from_the_learned_potentials": {"cell_angstrom": [10.5, 10.5, 28.0], "elements": "O Si Si O O O Si O O O O Si O Si Si O Si Si O O O Si Si O O O O O O O O O Si O O O Si Si O O O Si O O O O Si O Si O Si O O O O Si O O Si Si O O Si Si O O Si O Si O O O Hf O O Hf O O Hf O O O Hf Hf Hf O O Hf O O Hf O O Hf O O O Hf O O O O O O Hf Hf O O O O O O O O O O O Hf Hf O O O O O O Hf Hf O O Hf O O Hf Hf Hf O O O O Hf O Hf Hf Hf Mg O O O O V O O V O Mg", "tags": "11011110011110101111101110110111100101000000001100000110011111001001000012212211222112212211122211111112211121121222122111212212221122222111122111111111111", "positions_angstrom": [[1.581, 2.642, 9.785], [1.624, 7.972, 9.499], [0.545, 3.571, 8.973], [3.063, 1.912, 11.92], [10.453, 4.65, 10.077], [8.215, 2.364, 11.825], [3.539, 0.851, 13.063], [4.433, 6.752, 5.386], [5.133, 9.379, 5.882], [9.728, 0.499, 10.848], [4.856, 5.501, 9.612], [9.961, 6.105, 10.631], [9.756, 0.914, 13.519], [8.955, 9.348, 7.023], [3.136, 5.894, 12.211], [5.259, 4.156, 5.442], [0.424, 6.213, 13.416], [0.968, 8.354, 15.566], [7.245, 9.235, 14.076], [5.905, 1.422, 10.503], [4.84, 1.207, 13.993], [8.358, 6.497, 8.276], [3.763, 8.819, 11.267], [7.966, 3.704, 17.285], [2.108, 0.516, 17.01], [4.256, 7.725, 7.824], [8.586, 6.434, 9.869], [9.791, 6.15, 12.246], [6.817, 6.023, 8.2], [0.162, 7.28, 14.63], [2.519, 8.603, 15.205], [5.057, 10.052, 16.424], [5.885, 10.498, 9.629], [9.848, 2.943, 7.999], [9.446, 10.3, 8.237], [3.954, 7.219, 11.6], [4.066, 5.213, 5.82], [1.95, 2.969, 11.363], [5.896, 3.523, 7.852], [5.955, 1.586, 5.927], [10.474, 4.151, 5.71], [6.244, 3.152, 6.307], [1.408, 8.662, 8.06], [2.59, 8.597, 5.819], [10.284, 9.016, 6.097], [8.441, 7.936, 7.597], [7.216, 2.438, 10.508], [8.094, 1.81, 9.298], [6.064, 0.06, 6.541], [7.864, 3.404, 6.12], [1.165, 8.214, 6.527], [2.559, 4.74, 5.373], [1.379, 4.453, 7.876], [7.409, 9.902, 9.774], [3.707, 9.834, 12.523], [1.242, 4.994, 6.324], [0.971, 6.608, 6.356], [2.491, 6.604, 9.36], [9.69, 1.632, 12.06], [8.733, 0.34, 9.559], [4.951, 9.378, 10.312], [6.86, 3.978, 10.175], [9.262, 3.897, 6.784], [3.867, 6.323, 8.613], [2.369, 9.015, 10.46], [5.434, 0.229, 8.04], [4.122, 8.143, 6.225], [0.302, 7.421, 10.203], [6.134, 4.733, 8.914], [9.126, 5.378, 7.426], [7.634, 10.082, 6.384], [3.843, 5.244, 7.419], [1.475, 4.225, 15.673], [5.272, 7.616, 20.811], [5.271, 10.34, 20.617], [3.963, 1.246, 15.781], [8.772, 7.616, 20.809], [7.024, 5.13, 22.572], [1.588, 2.205, 18.269], [7.408, 6.014, 18.909], [8.774, 10.339, 20.618], [0.021, 2.689, 22.622], [8.772, 3.837, 22.199], [9.297, 4.787, 18.478], [1.439, 9.668, 18.573], [3.521, 5.13, 22.572], [8.77, 2.365, 20.809], [8.591, 10.391, 14.839], [3.521, 7.938, 22.624], [7.022, 2.688, 22.627], [8.514, 9.96, 18.586], [0.761, 2.524, 16.353], [1.32, 7.949, 17.161], [8.773, 9.086, 22.201], [0.022, 7.938, 22.624], [0.023, 10.381, 22.574], [3.531, 1.494, 19.001], [1.723, 5.508, 18.478], [0.183, 0.885, 18.94], [4.858, 7.139, 15.339], [7.052, 8.826, 19.104], [0.248, 5.135, 16.952], [10.146, 8.918, 18.703], [0.021, 5.131, 22.572], [1.773, 3.836, 22.199], [4.56, 5.028, 15.236], [2.792, 5.782, 16.26], [6.906, 0.883, 18.923], [7.022, 10.379, 22.574], [3.434, 9.149, 18.462], [5.453, 2.312, 16.917], [8.774, 5.09, 20.615], [2.772, 3.833, 18.124], [1.773, 10.339, 20.617], [5.273, 5.09, 20.616], [5.273, 2.365, 20.812], [3.401, 3.31, 15.457], [5.273, 3.837, 22.199], [7.022, 6.501, 21.098], [2.475, 0.906, 14.302], [0.498, 2.616, 12.063], [7.871, 9.637, 16.612], [1.773, 2.364, 20.809], [6.367, 4.016, 15.017], [3.522, 2.689, 22.625], [3.522, 1.25, 21.1], [3.421, 7.701, 16.866], [7.023, 7.938, 22.626], [1.771, 5.09, 20.616], [1.772, 9.086, 22.2], [10.455, 6.317, 19.085], [3.289, 6.593, 18.834], [0.021, 6.5, 21.098], [5.273, 9.086, 22.201], [0.021, 1.25, 21.099], [1.772, 7.616, 20.808], [3.522, 10.38, 22.575], [0.197, 3.567, 18.996], [7.796, 1.64, 15.441], [6.298, 8.547, 15.654], [0.601, 4.733, 14.024], [7.021, 1.25, 21.1], [3.522, 6.501, 21.098], [5.413, 9.867, 18.62], [0.924, 0.873, 15.335], [7.355, 6.805, 16.303], [1.802, 6.668, 12.715], [10.464, 9.679, 15.51], [5.37, 5.034, 17.332], [6.935, 2.919, 16.179], [2.538, 4.504, 11.478], [5.419, 7.854, 17.672], [6.394, 6.379, 17.623], [4.045, 5.288, 13.388], [4.643, 3.242, 18.626]]}, "structure_after_r2SCAN": {"cell_angstrom": [10.5, 10.5, 28.0], "elements": "O Si Si O O O Si O O O O Si O Si Si O Si Si O O O Si Si O O O O O O O O O Si O O O Si Si O O O Si O O O O Si O Si O Si O O O O Si O O Si Si O O Si Si O O Si O Si O O O Hf O O Hf O O Hf O O O Hf Hf Hf O O Hf O O Hf O O Hf O O O Hf O O O O O O Hf Hf O O O O O O O O O O O Hf Hf O O O O O O Hf Hf O O Hf O O Hf Hf Hf O O O O Hf O Hf Hf Hf Mg O O O O V O O V O Mg", "tags": "11011110011110101111101110110111100101000000001100000110011111001001000012212211222112212211122211111112211121121222122111212212221122222111122111111111111", "positions_angstrom": [[1.518, 2.621, 9.828], [1.606, 7.96, 9.49], [0.545, 3.571, 8.973], [2.929, 1.911, 11.992], [10.421, 4.647, 10.06], [8.111, 2.339, 11.836], [3.3, 0.81, 13.132], [4.433, 6.752, 5.386], [5.133, 9.379, 5.882], [9.628, 0.44, 10.901], [4.856, 5.508, 9.612], [9.923, 6.095, 10.613], [9.496, 0.874, 13.588], [8.955, 9.348, 7.023], [2.979, 5.892, 12.246], [5.259, 4.156, 5.442], [0.238, 6.182, 13.421], [0.547, 8.308, 15.601], [6.827, 9.198, 14.102], [5.86, 1.407, 10.48], [4.511, 1.162, 14.166], [8.358, 6.497, 8.276], [3.682, 8.826, 11.288], [7.424, 3.64, 17.344], [1.639, 0.472, 16.998], [4.256, 7.725, 7.824], [8.557, 6.449, 9.862], [9.674, 6.14, 12.205], [6.817, 6.023, 8.2], [-0.158, 7.225, 14.609], [2.101, 8.602, 15.286], [4.618, 9.97, 16.49], [5.84, 10.475, 9.633], [9.848, 2.943, 7.999], [9.446, 10.3, 8.237], [3.805, 7.22, 11.643], [4.066, 5.213, 5.82], [1.814, 2.949, 11.418], [5.896, 3.523, 7.852], [5.955, 1.586, 5.927], [10.474, 4.151, 5.71], [6.244, 3.152, 6.307], [1.408, 8.662, 8.06], [2.59, 8.597, 5.819], [10.284, 9.016, 6.097], [8.441, 7.936, 7.597], [7.166, 2.421, 10.493], [8.074, 1.789, 9.305], [6.064, 0.06, 6.541], [7.864, 3.404, 6.12], [1.165, 8.214, 6.527], [2.559, 4.74, 5.373], [1.379, 4.453, 7.876], [7.366, 9.876, 9.756], [3.574, 9.824, 12.551], [1.242, 4.994, 6.324], [0.971, 6.608, 6.356], [2.488, 6.604, 9.352], [9.548, 1.573, 12.11], [8.695, 0.311, 9.56], [4.894, 9.378, 10.352], [6.848, 3.968, 10.168], [9.262, 3.897, 6.784], [3.867, 6.323, 8.613], [2.315, 9.03, 10.445], [5.434, 0.229, 8.04], [4.122, 8.143, 6.225], [0.294, 7.392, 10.194], [6.134, 4.733, 8.914], [9.126, 5.378, 7.426], [7.634, 10.082, 6.384], [3.843, 5.244, 7.419], [1.026, 4.155, 15.738], [4.727, 7.583, 20.825], [4.725, 10.306, 20.632], [3.482, 1.151, 15.876], [8.226, 7.582, 20.824], [6.478, 5.096, 22.586], [1.02, 2.155, 18.242], [6.866, 5.972, 18.93], [8.229, 10.306, 20.632], [-0.524, 2.655, 22.636], [8.226, 3.803, 22.213], [8.767, 4.745, 18.49], [0.957, 9.619, 18.588], [2.975, 5.097, 22.586], [8.224, 2.332, 20.824], [8.173, 10.351, 14.851], [2.975, 7.905, 22.638], [6.476, 2.655, 22.642], [8.055, 9.913, 18.6], [0.25, 2.436, 16.315], [0.846, 7.859, 17.193], [8.228, 9.052, 22.215], [-0.523, 7.904, 22.638], [-0.523, 10.347, 22.589], [2.966, 1.499, 19.006], [1.172, 5.504, 18.493], [-0.349, 0.825, 18.934], [4.432, 7.072, 15.424], [6.598, 8.77, 19.118], [-0.263, 5.072, 16.963], [9.675, 8.854, 18.765], [-0.525, 5.097, 22.586], [1.227, 3.802, 22.213], [4.108, 4.961, 15.273], [2.327, 5.743, 16.232], [6.4, 0.814, 18.932], [6.476, 10.345, 22.589], [2.944, 9.098, 18.49], [4.964, 2.226, 16.97], [8.228, 5.056, 20.629], [2.168, 3.808, 18.049], [1.227, 10.305, 20.632], [4.727, 5.057, 20.63], [4.727, 2.332, 20.826], [2.942, 3.251, 15.478], [4.727, 3.803, 22.213], [6.476, 6.468, 21.113], [2.126, 0.799, 14.27], [0.366, 2.543, 12.106], [7.46, 9.57, 16.603], [1.227, 2.331, 20.824], [5.904, 3.923, 15.076], [2.976, 2.656, 22.639], [2.976, 1.216, 21.114], [2.974, 7.643, 16.908], [6.477, 7.904, 22.64], [1.225, 5.056, 20.63], [1.226, 9.052, 22.214], [9.904, 6.276, 19.099], [2.774, 6.538, 18.858], [-0.525, 6.467, 21.112], [4.727, 9.053, 22.215], [-0.525, 1.216, 21.113], [1.226, 7.583, 20.822], [2.976, 10.346, 22.59], [-0.373, 3.502, 19.01], [7.381, 1.582, 15.474], [5.876, 8.499, 15.672], [0.36, 4.692, 14.009], [6.475, 1.217, 21.115], [2.976, 6.468, 21.112], [4.952, 9.789, 18.665], [0.49, 0.821, 15.204], [6.904, 6.732, 16.324], [1.662, 6.647, 12.818], [10.029, 9.61, 15.534], [4.846, 4.959, 17.361], [6.45, 2.818, 16.222], [2.358, 4.502, 11.518], [4.957, 7.778, 17.735], [5.897, 6.304, 17.613], [3.908, 5.246, 13.375], [4.062, 3.233, 18.584]]}, "run_times": ["melt and quench of 2 cells with the learned potential PET-MAD, 64 runs (155 atoms): 1,816 to 5,618 s each on 4 vCPUs (AMD EPYC, Intel Xeon).", "r²SCAN relaxation, 128 runs (155 atoms): 90 to 798 s each on 16 vCPUs (AMD EPYC, Intel Xeon).", "HSE06 single point, 4 runs (155 atoms): 434 to 780 s each on 16 vCPUs (AMD EPYC)."]}